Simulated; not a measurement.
{"formula": "K2Mn(SO4)2·2H2O", "space_group": "P-1", "property": "relaxed structure and ground state", "method": {"name": "revPBE", "program": "dft", "in_general": "The crystal is relaxed with density functional theory in a plane-wave PAW code, using revPBE, a GGA functional, with spin. DFT starts from a learned potential's guess (PET-MAD or PET-OMat) where that lies near the starting structure, and from the starting structure too where the guess goes far. A few collinear magnetic orders are tried wherever a moment survives, and the relaxation keeps the starting symmetry unless such an order lowers it. All this is at 0 K, for perfectly ordered crystals, without zero-point energy, spin–orbit coupling, a Hubbard U or long-range dispersion forces."}, "caution": "Some of these results are doubtful; see the notes after them.", "structure": {"cell": {"a": 6.964, "b": 7.631, "c": 11.398, "alpha": 78.34, "beta": 67.94, "gamma": 78.98}, "sites": [["K", "2i", 0.2476, 0.2839, 0.1461], ["K", "2i", 0.2503, 0.6946, 0.416], ["Mn", "2i", 0.2569, 0.0153, 0.7519], ["H", "2i", 0.1626, 0.3126, 0.8532], ["H", "2i", 0.1936, 0.6758, 0.857], ["H", "2i", 0.3114, 0.6813, 0.7055], ["H", "2i", 0.4018, 0.2663, 0.8398], ["S", "2i", 0.229, 0.7895, 0.0615], ["S", "2i", 0.3085, 0.2101, 0.442], ["O", "2i", 0.1489, 0.3346, 0.397], ["O", "2i", 0.0841, 0.9192, 0.1499], ["O", "2i", 0.106, 0.6588, 0.0447], ["O", "2i", 0.1997, 0.1176, 0.5748], ["O", "2i", 0.1861, 0.7316, 0.7729], ["O", "2i", 0.3042, 0.2724, 0.7943], ["O", "2i", 0.3383, 0.8924, 0.9332], ["O", "2i", 0.4096, 0.0683, 0.3527], ["O", "2i", 0.4718, 0.3137, 0.4412], ["O", "2i", 0.3888, 0.6856, 0.1166]], "relaxed_in": "revPBE", "starting_structure": "a measured one from the Crystallography Open Database", "before_relaxation": {"space_group": "P-1", "cell": {"a": 6.574, "b": 7.332, "c": 10.7, "alpha": 72.89, "beta": 73.91, "gamma": 69.77}, "sites": [["K", "2i", 0.2094, 0.2512, 0.0997], ["K", "2i", 0.265, 0.734, 0.4267], ["Mn", "2i", 0.2475, 0.0274, 0.7495], ["H", "2i", 0.181, 0.409, 0.7205], ["H", "2i", 0.271, 0.668, 0.841], ["H", "2i", 0.335, 0.685, 0.718], ["H", "2i", 0.337, 0.327, 0.7836], ["S", "2i", 0.254, 0.7761, 0.0755], ["S", "2i", 0.2665, 0.2269, 0.4162], ["O", "2i", 0.0743, 0.3671, 0.363], ["O", "2i", 0.1087, 0.8808, 0.1824], ["O", "2i", 0.1417, 0.6583, 0.0441], ["O", "2i", 0.1894, 0.1053, 0.5476], ["O", "2i", 0.238, 0.7229, 0.7717], ["O", "2i", 0.2877, 0.3141, 0.7306], ["O", "2i", 0.3091, 0.9291, 0.9554], ["O", "2i", 0.3931, 0.089, 0.3244], ["O", "2i", 0.412, 0.3316, 0.4296], ["O", "2i", 0.4595, 0.6484, 0.1208]]}}, "values": {"volume_Å3_per_atom": 14.35, "density_g_per_cm3": 2.2, "formation_energy_eV_per_atom": -1.357, "band_gap_eV": 3.03, "least_direct_gap_eV": 3.03, "magnetic_order": "antiferromagnetic", "net_spin_moment_μB_per_formula_unit": 0.0, "largest_atomic_spin_moment_μB": 4.21}, "measured": ["The calculation began from the structure of COD 8103745 (Zeitschrift für Kristallographie 217, 242, 2002)."], "notes_on_the_results": {"notes": ["Relaxed K₂Mn(SO₄)₂·2H₂O: space group P-1, 38 atoms in the primitive cell, 14.35 Å³ per atom, 2.20 g/cm³", "Neighbours: K1 has 8 O at 2.77 to 3.31 Å [1 more O at 3.77 Å]. K2 has 8 O at 2.81 to 3.19 Å [1 more O at 3.64 Å]. Mn has 6 O at 2.17 to 2.32 Å [MnO₆ octahedron, angles 81 to 99°]. H1, H2, H3 and H4 have 1 O at 0.98 to 0.99 Å, and face 1 O at 1.78 to 1.98 Å (O–H···O 153 to 168°). S1 and S2 have 4 O at 1.49 to 1.52 Å. O1 has 1 S at 1.49 Å and 3 K (1 at 2.77, 1 at 2.81 and 1 at 3.03 Å). O2 and O4 have 1 S at 1.51 Å, 1 Mn at 2.17 to 2.22 Å (S–O–Mn 138 to 140°) and 1 K at 3.16 to 3.19 Å. O3 has 1 S at 1.51 Å and 1 K at 2.99 Å. O5 and O6 have 2 H at 0.98 to 0.99 Å (107 to 109° apart), 1 Mn at 2.22 to 2.26 Å and 1 K at 2.83 to 3.15 Å. O7 has 1 S at 1.50 Å, 1 Mn at 2.32 Å (S–O–Mn 136°) and 1 K at 2.83 Å. O8 has 1 S at 1.52 Å, 1 Mn at 2.21 Å (S–O–Mn 130°) and 2 K at 3.04 and 3.11 Å. O9 has 1 S at 1.50 Å and 2 K at 2.95 and 3.03 Å. O10 has 1 S at 1.50 Å and 3 K (1 at 3.11, 1 at 3.19 and 1 at 3.31 Å). The shortest K–S distance is 3.48 Å.", "DFT ends in this structure both from the starting structure and from a learned potential's guess.", "Formation energy: −1.357 eV per atom, from bcc K (space group Im-3m), α-Mn (space group I-43m, taken as ferrimagnetic, unlike the real metal), H₂ molecules, orthorhombic S₈ (space group Fddd) and O₂ molecules.", "Magnetism: antiferromagnetic, with no net moment. Spins are opposed in all of the Mn–Mn pairs at 5.42 Å and in all at 5.49 Å. The spins form alternating (001) layers, 5.3 Å apart. The moments within atomic spheres, whose radii are about 0.4 of each atom's shortest bond and so grow with it, are Mn ±4.21 μB.", "This is the lowest state found from 21 collinear starts. On the structure relaxed from parallel spins, rougher runs with fewer k-points give the states these energies in meV per Mn, by the share of Mn–Mn pairs that are opposed: all at 5.42 Å, all at 5.49 Å, all at 6.96 Å and all at 7.63 Å, −3.7; all at 5.42 Å, all at 5.49 Å, none at 6.96 Å and all at 7.63 Å, −3.7; this order (all at 5.42 Å, all at 5.49 Å, none at 6.96 Å and none at 7.63 Å), −3.6; all at 5.42 Å, all at 5.49 Å, all at 6.96 Å and none at 7.63 Å, −3.6; parallel, 0. With the full k-points, and relaxed only where that promised a gain, this state lies 3.6 meV per Mn below parallel spins. Relaxing this order promised next to no gain, so its structure is the one to which the parallel start relaxed. The order that is lowest in the list has no final run to set against this one, so the pattern of the opposed spins is in doubt. The list leaves out further states, from −2.4 up.", "Band gap (revPBE): 3.03 eV, direct, at the zone-boundary point k = (0.5, 0.5, 0). The valence bands are as high at the zone-boundary point k = (0, 0.5, 0.5), to within 0.01 eV. The conduction bands are as low at the zone-boundary point k = (0.5, 0.5, 0.5), to within 0.01 eV. Here k is in the reciprocal axes of the conventional cell."], "on_the_method": {"caveats": ["Relaxing this order promised next to no gain, so its structure is the one to which the parallel start relaxed. The order that is lowest in the list has no final run to set against this one, so the pattern of the opposed spins is in doubt."]}}, "run_times": {"this_calculation": ["The learned potential PET-OMat, first guess at the structure, which DFT may not use (38 atoms): 15 s on 4 vCPUs (Intel Xeon).", "revPBE single point, 33 runs (spin-polarised): from 6 s (38 atoms, 18 k-points, light settings) to 70 s (38 atoms, 80 k-points) on 16 vCPUs, summing to 8.8 min.", "revPBE relaxation, 6 runs (38 atoms, spin-polarised): from 10 s (18 k-points, 2 steps) to 65 s (24 k-points, 15 steps) on 16 vCPUs (AMD EPYC), summing to 3.0 min.", "revPBE single point with band energies, 2 runs (38 atoms, 80 k-points, spin-polarised): 3.0 min (bands at 53 k-points) and 3.4 min (bands at 81 k-points) on 16 vCPUs (Intel Xeon).", "Together these used 4.9 vCPU-hours."]}}